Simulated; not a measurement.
{"formula": "Al2AsP", "space_group": "P-4m2", "property": "pair of antisites", "of": {"defect": "Al and As on each other's sites", "charge": 0}, "method": {"name": "r²SCAN supercell, relaxed in a fixed cell", "program": "dft", "known_error": "It wasn't checked against measurement; in our tests larger cells changed it by up to 0.52 eV, and may change it by more where the two atoms aren't neighbours or leave their sites."}, "notes": ["Two nearby atoms of unlike elements, from among Al and As, were exchanged in a supercell of 64 atoms that repeats every 11.2 Å, and all atoms were relaxed in the fixed cell.", "Only the neutral defect was calculated, though in a crystal with a gap a charged one may cost less.", "The remaining notes are on the crystal's structure and ground state.", "The gap in r²SCAN is typically 20 to 30% too narrow, by our tests."], "values": {"energy_to_exchange_two_nearby_atoms_eV": 4.98}, "structure": {"cell": {"a": 3.943, "c": 5.578}, "sites": [["Al", "2g", 0, 0.5, 0.2581], ["As", "1a", 0, 0, 0], ["P", "1c", 0.5, 0.5, 0.5]], "relaxed_in": "r²SCAN", "starting_structure": "a calculated one, made by putting other elements into a structure from the Materials Project or the Crystallography Open Database and relaxing it with the learned potential PET-OMat"}, "ground_state": {"method": "r²SCAN", "program": "dft", "energy_above_hull_meV_per_atom": 7, "magnetic_order": "none"}, "notes_on_the_results": {"notes": ["The pair is Al–As (2.44 Å), whose exchange takes 4.98 eV.", "The mean distance to the atoms that were nearest to each site goes from 2.42 to 2.43 Å with As on Al's site (1 Al, 1 As and 2 P) and from 2.44 to 2.46 Å with Al on As's site (1 As and 3 Al).", "The crystal's gap in r²SCAN is 1.59 eV, and the swap leaves 4.0 electrons in it, about 0.7 eV above the valence band.", "A learned potential (PET-OMat) gave DFT its first guess, and found no other low minimum by pushing the atoms around this pair, leaving aside any in which it goes back."]}, "run_times": {"this_property": ["The learned potential PET-OMat, relaxations of a supercell with an antisite pair (64 atoms, 1 defect position): 27 s on 16 vCPUs (AMD EPYC).", "r²SCAN relaxation in a fixed cell, 2 runs (64 atoms, 4 k-points): 28 s (4 steps) and 42 s (6 steps) on 16 vCPUs (Intel Xeon).", "r²SCAN single point, 3 runs (64 atoms): from 21 s (4 k-points, spin-polarised) to 55 s (3×3×3 k-mesh) on 16 vCPUs (Intel Xeon), summing to 1.7 min.", "r²SCAN single point (4 atoms, 432 k-points): 7 s on 4 vCPUs (Intel Xeon Platinum 8488C).", "r²SCAN single point (4 atoms, 64 k-points): 3 s on 4 vCPUs (Intel Xeon 6975P-C).", "Together these used 54 vCPU-minutes.", "Its runs, timed or not, include those on the perfect crystal."]}}